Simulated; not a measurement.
{"formula": "SrMg", "space_group": "Pm-3m", "property": "plasma frequency and Fermi velocity", "method": {"name": "r²SCAN", "program": "The DFT code and BoltzTraP2 26.3.1", "known_error": "In our tests on 28 metals, its plasma frequencies missed the measured ones by 13% in the median and were mostly too high, most of all in the magnets Fe and FeSn, at 1.7 and 2.6 times the measured."}, "notes": ["BoltzTraP2 interpolated the bands from 280 irreducible k-points. The sums over the Fermi surface are at 300 K, without spin–orbit coupling. The plasma frequency is Drude's, unscreened. All electrons are taken to have one mean free path λ, which isn't calculated. Correlations that make electrons heavier are left out."], "structure": {"cell": {"a": 4.197}, "sites": [["Sr", "1a", 0, 0, 0], ["Mg", "1b", 0.5, 0.5, 0.5]], "relaxed_in": "r²SCAN", "starting_structure": "a calculated one from the Materials Project"}, "values": {"plasma_frequency_eV": 4.72, "rms_fermi_velocity_1e5_m_per_s": 5.98, "resistivity_times_mean_free_path_1e-16_ohm_m2": 14.4}, "ground_state": {"method": "r²SCAN", "program": "dft", "energy_above_hull_meV_per_atom": 37, "magnetic_order": "none"}, "run_times": {"this_property": ["r²SCAN single point with band energies, 5 runs (2 atoms, 686 k-points): from 3 s (bands at 56 k-points) to 7 s (bands at 280 k-points) on 4 vCPUs (AMD EPYC), summing to 28 s.", "BoltzTraP2, band interpolation and Boltzmann transport, 3 runs (2 atoms, 2 bands): from 4 s (56 irreducible k-points) to 7 s (280 irreducible k-points) on 4 vCPUs (AMD EPYC), summing to 16 s.", "Together these used 2.9 vCPU-minutes."]}}